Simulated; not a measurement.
{"formula": "RuOF2", "space_group": "Pca2_1", "property": "Bader charges", "method": {"name": "r²SCAN+rVV10, with Bader's analysis of the density", "program": "our DFT code", "known_error": "In our tests on over 100 crystals, our DFT code's and VASP's mean charges of an element differed by 0.01 e in the median, and by about 0.3 e at most, in perchlorates, where our DFT code's match a calculation with all the electrons."}, "notes": ["Sites are numbered by element in the order of the structure's list, and are given only where an element's atoms differ by 0.05 e or more.", "A Bader charge is not an oxidation state: in a salt it's usually smaller, and in an alloy it also counts how the atoms share the space.", "Our own script averages the atoms' charges, and gives any maximum of the density on a bond between two like atoms of a non-metal or metalloid to those atoms.", "The remaining notes are on the crystal's structure and ground state.", "Without a U, the gap in r²SCAN+rVV10 of a compound with moments on an open d shell can be several times too narrow.", "r²SCAN+rVV10 can choose the wrong magnetic order, or give one to a crystal that really has none."], "caution": "The crystal's structure or ground state is in some doubt; see the notes after the results.", "structure": {"cell": {"a": 4.938, "b": 7.388, "c": 4.926}, "sites": [["Ru", "4a", 0.0093, 0.1585, 0], ["O", "4a", 0.1549, 0.0672, 0.3519], ["F", "4a", 0.1409, 0.3797, 0.1014], ["F", "4a", 0.157, 0.7457, 0.1562]], "relaxed_in": "r²SCAN+rVV10", "starting_structure": "a calculated one from the Open Quantum Materials Database"}, "values": {"mean_charges_e": {"Ru": 2.02, "O": -0.93, "F": -0.55}, "charges_of_unlike_sites_e": {"F1": -0.49, "F2": -0.61}, "mean_basin_volumes_Å3": {"Ru": 10.4, "O": 9.4, "F": 12.5}}, "ground_state": {"method": "r²SCAN+rVV10", "program": "our DFT code", "energy_above_hull_meV_per_atom": 51, "magnetic_order": "antiferromagnetic"}, "notes_on_the_results": {"notes": ["The remaining notes are on the crystal's structure and ground state.", "Another structure of this formula, one from OQMD in space group Immm, lies 20 meV per atom below the crystal.", "The ground state leaves out spin–orbit coupling, which is strong on Ru, and can change or remove the moments, and with them the order and any gap."]}, "run_times": {"this_property": ["Our DFT code, r²SCAN+rVV10 single point with Bader charges (16 atoms, 216 k-points, spin-polarised): 47 s on 16 vCPUs (AMD EPYC)."]}}